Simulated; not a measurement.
{"formula": "VSi2", "space_group": "P6_422", "property": "sound speeds, the Debye temperature, and rough estimates of the thermal conductivity", "method": {"name": "Christoffel's equation for sound, starting from the crystal as relaxed in MS2", "program": "VASP 6.6.1", "run_in": "MS2", "by_quantity": ["Debye temperature, longitudinal speed of sound, transverse speed of sound: MS2, from the elastic constants"], "in_general": "The elastic constants, from strained cells in the ground state's own method, give the speeds and the Debye temperature. Cahill's model gives the conductivity of a glass, and Slack's formula a rough one for the crystal, with no scattering calculated and the anharmonicity guessed from Poisson's ratio. In our test on 51 measured crystals, with r²SCAN's elastic constants, Slack's was typically off by a factor of 2.6, either way. The ground state's own program gives the stresses. Our own scripts fit the elastic constants to them, and apply the published formulas."}, "structure": {"cell": {"a": 4.535, "c": 6.312}, "sites": [["V", "3c", 0.5, 0, 0], ["Si", "6i", 0.1624, 0.3248, 0]], "relaxed_in": "MS2", "starting_structure": "a measured one from the Crystallography Open Database"}, "values": {"longitudinal_sound_speed_of_a_polycrystal_in_km/s": 9.22, "shear_sound_speed_of_a_polycrystal_in_km/s": 5.83, "Debye_mean_of_the_sound_speeds_in_km/s": 6.41, "highest_sound_speed_in_any_direction_in_km/s": 10.02, "lowest_sound_speed_in_any_direction_in_km/s": 5.53, "acoustic_impedance_of_a_polycrystal_in_MRayl": 43.8, "Debye_temperature_from_the_elastic_constants_in_K": 822, "least_lattice_thermal_conductivity_at_300_K_by_Cahill's_model_in_W/(m_K)": 1.5, "lattice_thermal_conductivity_at_300_K_by_Slack's_formula_in_W/(m_K)": null}, "notes_on_the_results": {"notes": ["Sound, from the elastic constants by VASP's MS2: in a polycrystal 9.22 km/s lengthwise and 5.83 in shear, from a bulk modulus of 189 GPa, a shear modulus of 161 GPa and a density of 4.75 g/cm³. Its acoustic impedance is 43.8 MRayl.", "The three waves' speeds in km/s are 9.15, 5.96 and 5.53 along a; 10.02, 5.53 and 5.53 along c. Over all directions they range from 5.53 to 10.02.", "Debye temperature: 822 K, from a mean speed of 6.41 km/s, which is over the single crystal's directions and weights the slowest waves most.", "Cahill's model gives 1.50 W/(m K) at 300 K for the conductivity that its lattice would have as a glass, which is roughly the least that it could have.", "In MS2 it is a metal, whose electrons carry and scatter heat, so Slack's estimate is left out."]}, "run_times": {"this_calculation": ["The learned potential PET-OMat, finite-difference Hessian to precondition DFT's relaxation, 4 runs (9 atoms): 8 to 10 s each on 4 vCPUs (AMD EPYC), summing to 36 s.", "VASP, MS2 relaxation in a fixed cell for the elastic constants, 2 runs (9 atoms, 1,521 k-points, 2 steps): 5.1 to 6.1 min each on 16 vCPUs (AMD EPYC).", "VASP, MS2 relaxation in a fixed cell for the elastic constants, 2 runs (9 atoms, 1,521 k-points, 3 steps): 12 to 15 min each on 32 vCPUs (AMD EPYC).", "Together these used 17 vCPU-hours."]}}